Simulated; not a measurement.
{"formula": "Sc4AsSe3", "space_group": "I4/mmm", "property": "optical response and colour of a metal", "method": {"name": "r²SCAN", "program": "dft", "known_error": "In our tests on 21 metals, its reflectance near 633 nm missed the measured one by 4 percentage points in the median, but by 19 to 28 in copper, TiN and AuAl₂, and in an earlier test by 38 in VN."}, "notes": ["The spectrum is that of independent particles, without local fields or spin–orbit coupling. The free electrons' damping isn't calculated, but taken as 0.1 eV. The transitions between bands are smeared by 0.1 eV, and their lifetimes, which would smooth peaks and dips, are left out.", "A reflectance is a flat surface's at normal incidence, and the colour is that of its mirror reflection in daylight. They and ε are means over polarisations. The film is free-standing and has that mean ε, and the sunlight is AM1.5G. The sphere is far smaller than the wavelength, and a value for a range is a mean over photon energy. The dip is the lowest clear local minimum from 390 to 750 nm, and its place is only rough.", "The lowest plasmon is taken as the first energy at which ε₁ rises through zero with an ε₂ under 2, or under 5 if that zero is sharp. The strongest peak of energy loss can lie far higher. Over 8 eV ε₁ often grazes zero, so the plasmon can be many eV wide, and another zero could have counted. Its energy hasn't been tested against measurement."], "structure": {"cell": {"a": 5.459, "c": 10.963}, "sites": [["Sc", "4c", 0, 0.5, 0], ["Sc", "4e", 0, 0, 0.2395], ["As", "2a", 0, 0, 0], ["Se", "2b", 0, 0, 0.5], ["Se", "4d", 0, 0.5, 0.25]], "relaxed_in": "r²SCAN", "starting_structure": "a calculated one, made by putting other elements into a structure from the Materials Project or the Crystallography Open Database and relaxing it with the learned potential PET-OMat"}, "values": {"unscreened_plasma_energy_of_free_electrons_eV": 4.62, "least_unscreened_plasma_energy_over_polarisations_eV": 2.79, "polarisation_of_plasmon_and_onset": "across c", "lowest_plasmon_eV": 18.3, "interband_onset_eV": null, "reflectance_percent": {"450 nm": 22, "550 nm": 13, "633 nm": 19, "650 nm": 24}, "permittivity_at_633_nm": {"ε1": 0.29, "ε2": 2.4}, "dip_in_reflectance": {"wavelength_nm": 580, "reflectance_percent": 12}, "interband_ε2": {"0.5 eV": 53, "0.75 eV": 11, "1 eV": 4.2, "1.25 eV": 2.7, "1.5 eV": 2.4, "2 eV": 2.1, "3 eV": 4.9, "5 eV": 8.7}, "colour_CIELAB": {"L*": 45, "a*": 9, "b*": -15, "C*": 17}, "sunlight_absorbed_by_an_opaque_piece_percent": 49, "daylight_through_a_10_nm_film_percent": 76, "width_of_hyperbolic_range_eV": 0.0, "absorption_of_a_small_sphere_in_water_um2_per_um3": {"400 to 700 nm": 16, "700 to 1350 nm": 23}, "mean_interband_ε2_from_800_to_2500_nm": 9.6}, "ground_state": {"method": "r²SCAN", "program": "dft", "energy_above_hull_meV_per_atom": 11, "magnetic_order": "none"}, "notes_on_the_results": {"notes": ["The free electrons' plasma energy is 4.62 eV (5.3 across c and 2.8 along c). The plasmon is given for light polarised across c, where the crystal conducts best. That polarisation's ε₁ first rises through zero at 1.90 eV, but with an ε₂ of 2.4 that is too damped to count as a plasmon. With such a loss a zero counts only if its width is under a fifth of its energy, and this one's width is 0.51 eV. The lowest zero that is sharp, or has little loss, is the plasmon at 18.30 eV.", "Up to 8 eV, the mean ε₂ of the transitions between bands has a local peak of 9.4 at 5.2 eV. For light polarised across c, the ε₂ of the transitions between bands is already over 1 at 0.3 eV, the lowest energy that is looked at, so no onset is given. A clear window, in which it stays under 1 just above the plasmon, is looked for only where the plasmon lies under 5 eV.", "At 633 nm, by axis, ε is 0.57 + 2.3i across c and −0.28 + 2.6i along c. Depending on the polarisation, it reflects 16% across c and 25% along c, a contrast of 9 points.", "Between 0.5 and 5 eV, a small sphere of it in water absorbs with its most prominent peak at 1.61 eV, where its cross-section for each volume is 62 μm² per μm³ and ε is −3.3 + 2.4i for the polarisation that absorbs most. The sphere's plasmon needs ε₁ near −3.5 and a small ε₂.", "From 6.96 eV to 7.25 eV, ε₁ is negative for one polarisation and positive for another, and that is the widest of several such stretches. But to count as hyperbolic it has to be larger in size than ε₂ in both, and no such range is 0.05 eV wide. Within that stretch it comes nearest at 7.12 eV, where ε is 0.90 + 5.9i across c and −0.35 + 6.1i along c."]}, "run_times": {"this_property": ["r²SCAN single point with independent-particle optics (8 atoms, 392 k-points, 68 empty bands): 17 min on 4 vCPUs (AMD EPYC)."]}}